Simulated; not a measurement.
{"formula": "LiPtH2F8", "space_group": "P-1", "property": "effective masses", "method": {"name": "r²SCAN+rVV10 without spin–orbit coupling or phonons, as the bare bands' conductivity masses, averaged over each edge's carriers at 300 K", "program": "The DFT code and BoltzTraP2 26.3.1"}, "notes": ["A carrier's mass is the harmonic mean over directions.", "The distance to the next band is the least at one k-point, among the states within 0.1 eV of the edge.", "A density-of-states mass is that of one band with both spins which would hold as many carriers.", "Spin–orbit coupling on its heavy atoms can change the masses markedly.", "The moments are held in their order, which a real crystal may have lost at 300 K. Another order, even of nearly the same energy, can halve or double a heavy mass.", "Values are capped at 50 mₑ. A heavier mass is only rough, and the interpolation's noise can make it far too light.", "Coordinates of k are in the reciprocal axes of the conventional cell.", "The remaining notes are on the crystal's structure and ground state.", "Without a U, the gap in r²SCAN+rVV10 of a compound with moments on an open d shell can be several times too narrow.", "The magnetic orders were compared without spin–orbit coupling, which is strong on Pt, and can change which is lowest.", "r²SCAN+rVV10 can choose the wrong magnetic order, or give one to a crystal that really has none."], "caution": "Some of these results are doubtful; see the notes after them.", "structure": {"cell": {"a": 4.498, "b": 4.806, "c": 6.087, "alpha": 81.93, "beta": 89.05, "gamma": 89.45}, "sites": [["Li", "1a", 0, 0, 0], ["Pt", "1b", 0, 0, 0.5], ["H", "2i", 0.2541, 0.4924, 0.8543], ["F", "2i", 0.2277, 0.8187, 0.7484], ["F", "2i", 0.228, 0.8603, 0.2757], ["F", "2i", 0.2429, 0.317, 0.4787], ["F", "2i", 0.2597, 0.3221, 0.9544]], "relaxed_in": "r²SCAN+rVV10", "starting_structure": "a calculated one from the Alexandria database"}, "values": {"electron_mass_mₑ": 20, "electron_masses_by_direction_mₑ": {"at 16° from [110]": 9.9, "at 20° from [1−10]": 30, "normal to the ab plane": "over 50"}, "electron_density_of_states_mass_mₑ": 10, "effective_density_of_conduction_states_at_300_K_per_cm3": 8.2e+20, "conduction_bottom_at": "zone-boundary point k = (0.5, 0, 0.5)", "distance_to_the_next_conduction_band_of_its_spin_eV": 2.83, "distance_to_the_conduction_bottom_of_the_other_spin_eV": 2.62, "hole_mass_mₑ": 24, "hole_masses_by_direction_mₑ": {"at 4° from b": 13, "at 11° from [101]": 37, "at 25° from the normal to the bc plane": "over 50"}, "hole_density_of_states_mass_mₑ": 20, "effective_density_of_valence_states_at_300_K_per_cm3": 2.2e+21, "valence_top_at": "near k = (0.38, 0.19, −0.1)", "distance_to_the_next_valence_band_of_its_spin_eV": 0.25, "distance_to_the_valence_top_of_the_other_spin_eV": 0.16}, "ground_state": {"method": "r²SCAN+rVV10", "program": "dft", "energy_above_hull_meV_per_atom": 27, "magnetic_order": "ferromagnetic", "kind_of_order_is_decided_in_this_method": false}, "notes_on_the_results": {"notes": ["Electrons, whose edge lies at the zone-boundary point k = (0.5, 0, 0.5): 9.88 mₑ at 16° from [110], 30.1 at 20° from [1−10] and 77 normal to the ab plane, with a harmonic mean of 20.4. Their density-of-states mass, that of one band with both spins which would hold as many carriers as all their valleys do, is 10.2 mₑ. At the edge's own wavevector, the next band of its spin lies 2.88 eV higher. Among the states within 0.1 eV of the edge, that vertical distance falls to about 2.83 eV. The other spin's edge lies about 2.62 eV higher.", "Holes, whose edge lies at a point near k = (0.38, 0.19, −0.1): 12.9 mₑ at 4° from b, 37.0 at 11° from [101] and 56 at 25° from the normal to the bc plane, with a harmonic mean of 24.5. Their density-of-states mass, that of one band with both spins which would hold as many carriers as all their valleys do, is 19.6 mₑ. At the edge's own wavevector, the next band of its spin lies 0.41 eV lower. Among the states within 0.1 eV of the edge, that vertical distance falls to about 0.25 eV. The other spin's edge lies about 0.16 eV lower.", "HSE06 puts the valence top near k = (−0.02, 0.31, 0.15), so the holes' masses may differ from these.", "The gap of these bands, 0.39 eV, is well under HSE06's, 1.85, so their edges may be other states than the real ones, or have other shapes.", "The remaining notes are on the crystal's structure and ground state.", "The magnetic order is undecided, since the lowest states are too close to rank with confidence."], "on_the_method": {"known_error": "We have no test on magnets or on bands as narrow as its electrons' and holes', whose masses depend strongly on the functional, and whose real carriers often hop as small polarons."}}, "run_times": {"this_property": ["r²SCAN+rVV10 single point with band energies, 5 runs (12 atoms, 320 k-points, spin-polarised): from 13 s to 21 s (both of those: bands at 320 k-points) on 16 vCPUs, summing to 81 s.", "BoltzTraP2, band interpolation and Boltzmann transport (12 atoms, 5 bands, 473 irreducible k-points): 5 s on 4 vCPUs (Intel Xeon).", "Together these used 22 vCPU-minutes."]}}